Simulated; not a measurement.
{"formula": "NbAgZn2", "space_group": "P4/mmm", "property": "Bader charges", "method": {"name": "r²SCAN, with Bader's analysis of the density", "program": "our DFT code", "known_error": "In our tests on over 100 crystals, our DFT code's and VASP's mean charges of an element differed by 0.01 e in the median, and by about 0.3 e at most, in perchlorates, where our DFT code's match a calculation with all the electrons."}, "notes": ["A Bader charge is not an oxidation state: in a salt it's usually smaller, and in an alloy it also counts how the atoms share the space.", "Our own script averages the atoms' charges, and gives any maximum of the density on a bond between two like atoms of a non-metal or metalloid to those atoms.", "Electrons between the atoms, as in an electride, count as an atom's unless the density has a maximum there."], "values": {"mean_charges_e": {"Nb": 0.57, "Ag": -0.26, "Zn": -0.15}, "mean_basin_volumes_Å3": {"Nb": 16.4, "Ag": 17.3, "Zn": 14.5}}, "structure": {"cell": {"a": 2.855, "c": 7.703}, "sites": [["Nb", "1a", 0, 0, 0], ["Ag", "1b", 0, 0, 0.5], ["Zn", "2h", 0.5, 0.5, 0.2562]], "relaxed_in": "r²SCAN", "starting_structure": "a calculated one from the Alexandria database"}, "ground_state": {"method": "r²SCAN", "program": "our DFT code", "energy_above_hull_meV_per_atom": 86, "magnetic_order": "none"}, "run_times": {"this_property": ["Our DFT code, r²SCAN single point with Bader charges (4 atoms, 3,380 k-points): 32 s on 4 vCPUs (Intel Xeon)."]}}